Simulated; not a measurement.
{"formula": "KNa2Mg2H7", "space_group": "I4/mmm", "property": "one free layer's structure and bands, and the energy to peel it off the crystal", "method": {"name": "r²SCAN+rVV10", "program": "dft", "known_error": "In our tests its exfoliation energies lay within the wide scatter of measurements for three crystals and 35% under the one measurement for a fourth, and of gapless layers only graphene has been compared, whose work function it put 0.3 eV too low."}, "notes": ["The layer's values leave out spin–orbit coupling.", "The layer was relaxed with about 14 Å of vacuum between its images, keeping its symmetry, and wasn't tested for distortions or unstable vibrations. Its cell is converged to about 0.3% by its stress, with any steps made between relaxations in fixed cells.", "The space group and the ground state are the bulk crystal's, as are the sizes of the errors in the later notes, though their warnings about the method hold for the layer too.", "The remaining notes are on the crystal's structure and ground state.", "The gap in r²SCAN+rVV10 is typically 20 to 30% too narrow, by our tests."], "caution": "Some of these results are doubtful; see the notes after them.", "values": {"exfoliation_energy_meV_per_Å2": null, "exfoliation_energy_without_relaxing_the_layer_meV_per_Å2": 366.6, "layer_band_gap_eV": null, "layer_spacing_in_the_crystal_Å": 9.94, "shortest_contact_between_layers_Å": 2.59}, "structure": {"free_layer": {"layer_group_in_its_standard_setting": "p4/mmm", "cell": {"a": 3.87, "b": 3.87, "gamma": 90.0}, "columns": ["element", "x", "y", "height_Å"], "atoms": [["K", 0.0, 0.0, 0.0], ["Na", 0.5, 0.5, -5.908], ["Na", 0.5, 0.5, 5.908], ["Mg", 0.5, 0.5, -2.127], ["Mg", 0.5, 0.5, 2.127], ["H", 0.5, 0.5, -4.007], ["H", 0.0, 0.5, -1.895], ["H", 0.5, 0.0, -1.895], ["H", 0.5, 0.5, 0.0], ["H", 0.0, 0.5, 1.895], ["H", 0.5, 0.0, 1.895], ["H", 0.5, 0.5, 4.007]], "relaxed_in": "r²SCAN+rVV10"}, "bulk_crystal": {"cell": {"a": 3.87, "c": 19.88}, "sites": [["K", "2a", 0, 0, 0], ["Na", "4e", 0, 0, 0.1885], ["Mg", "4e", 0, 0, 0.3973], ["H", "2b", 0, 0, 0.5], ["H", "4e", 0, 0, 0.2998], ["H", "8g", 0, 0.5, 0.1018]], "relaxed_in": "r²SCAN+rVV10", "starting_structure": "a calculated one, made by putting other elements into a structure from the Materials Project or the Crystallography Open Database and relaxing it with the learned potential PET-OMat"}}, "ground_state": {"method": "r²SCAN+rVV10", "program": "dft", "energy_above_hull_meV_per_atom": 14, "magnetic_order": "none"}, "notes_on_the_results": {"notes": ["Those differ slightly, which adds to the error of any difference between the runs, and can by itself fail a check.", "As the free layer relaxes it breaks or forms bonds (H–Na goes from 2.21 to 1.90 Å), so it's no longer the crystal's layer. So the relaxed layer's figures are unreliable, and none is given as a value. Its structure is given as its runs left it.", "The shortest contact between the crystal's layers is Na–H, which may be partly a chemical bond, unlike those in the van der Waals crystals of our tests."]}, "run_times": {"this_property": ["r²SCAN+rVV10 single point, 2 runs (12 atoms, 108 k-points): 5 to 8 s each on 4 vCPUs.", "r²SCAN+rVV10 single point, 2 runs (12 atoms, cell with vacuum): 14 s (36 k-points) and 24 s (196 k-points) on 4 vCPUs (Intel Xeon).", "r²SCAN+rVV10 relaxation in a fixed cell (12 atoms, 36 k-points, cell with vacuum, 6 steps): 15 s on 4 vCPUs (Intel Xeon).", "r²SCAN+rVV10 single point with band energies (12 atoms, 196 k-points, bands at 77 k-points, cell with vacuum): 15 s on 16 vCPUs (Intel Xeon).", "Together these used 8.4 vCPU-minutes."]}}